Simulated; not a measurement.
{"formula": "ZrCuGaAl", "space_group": "Pmmm", "property": "plasma frequency and Fermi velocity", "method": {"name": "r²SCAN", "program": "The DFT code and BoltzTraP2 26.3.1", "known_error": "In our tests on 28 metals, its plasma frequencies missed the measured ones by 13% in the median and were mostly too high, most of all in the magnets Fe and FeSn, at 1.7 and 2.6 times the measured."}, "notes": ["BoltzTraP2 interpolated the bands from 510 irreducible k-points. The sums over the Fermi surface are at 300 K, without spin–orbit coupling. The plasma frequency is Drude's, unscreened. All electrons are taken to have one mean free path λ, which isn't calculated. Correlations that make electrons heavier are left out."], "values": {"plasma_frequency_eV": 4.92, "rms_fermi_velocity_1e5_m_per_s": 6.72, "resistivity_times_mean_free_path_1e-16_ohm_m2": 14.7, "lowest_plasma_frequency_eV": 4.54, "highest_plasma_frequency_eV": 5.39, "resistivity_times_mean_free_path_along_best_axis_1e-16_ohm_m2": 11.4, "resistivity_times_mean_free_path_along_worst_axis_1e-16_ohm_m2": 18.0}, "structure": {"cell": {"a": 3.968, "b": 3.968, "c": 4.082}, "sites": [["Zr", "1a", 0, 0, 0], ["Cu", "1g", 0, 0.5, 0.5], ["Ga", "1f", 0.5, 0.5, 0], ["Al", "1d", 0.5, 0, 0.5]], "relaxed_in": "r²SCAN", "starting_structure": "a calculated one from the Alexandria database"}, "ground_state": {"method": "r²SCAN", "program": "dft", "energy_above_hull_meV_per_atom": 64, "magnetic_order": "none"}, "notes_on_the_results": {"notes": ["The plasma frequency is 5.39 eV along a, 4.80 along b and 4.54 along c, with a root mean square of 4.92. On their own k-mesh, these sums have 0.33 states per eV and atom at the Fermi level.", "The resistivity times λ is 11.4 × 10⁻¹⁶ Ω m² along a, 16.4 along b and 18.0 along c, with a harmonic mean of 14.7."]}, "run_times": {"this_property": ["r²SCAN single point with band energies, 3 runs (4 atoms, 686 k-points): from 11 s (bands at 200 k-points) to 15 s (bands at 510 k-points) on 4 vCPUs (AMD EPYC), summing to 39 s.", "BoltzTraP2, band interpolation and Boltzmann transport, 2 runs (4 atoms, 3 bands): 7 s (200 irreducible k-points) and 7 s (510 irreducible k-points) on 4 vCPUs (AMD EPYC).", "Together these used 3.5 vCPU-minutes."]}}